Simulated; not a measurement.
{"formula": "Cs2KGdCl6", "space_group": "Fm-3m", "property": "Mössbauer parameters", "of": {"nucleus": "155Gd"}, "method": {"name": "r²SCAN+rVV10", "program": "dft", "known_error": "In our tests its isomer shifts missed 17 measured ones by 0.02 mm/s on average, of a range of 0.7."}, "notes": ["The parameters are for atoms at rest. Velocities are for the γ ray of 86.5 keV.", "The isomer shift is against a source in SmPd₃, from the density at the nucleus by a straight line that is fitted to the measured shifts of 17 sites. Thirteen of those sites are in closely related silicides, and none is in an oxide.", "The remaining notes are on the crystal's structure and ground state.", "The gap of a halide in r²SCAN+rVV10 is typically 25 to 35% too narrow, by our tests.", "r²SCAN+rVV10 can choose the wrong magnetic order, or give one to a crystal that really has none."], "caution": "The crystal's structure or ground state is in some doubt; see the notes after the results.", "values": {"sites": {"Gd": {"isomer_shift_mm_per_s": 0.49, "quadrupole_coupling_mm_per_s": 0}}}, "structure": {"cell": {"a": 11.133}, "sites": [["Cs", "8c", 0.25, 0.25, 0.25], ["K", "4a", 0, 0, 0], ["Gd", "4b", 0.5, 0.5, 0.5], ["Cl", "24e", 0.2626, 0, 0]], "relaxed_in": "r²SCAN+rVV10", "starting_structure": "a calculated one from the Alexandria database"}, "ground_state": {"method": "r²SCAN+rVV10", "program": "dft", "energy_above_hull_meV_per_atom": 17, "magnetic_order": "ferromagnetic", "kind_of_order_is_decided_in_this_method": false}, "notes_on_the_results": {"notes": ["No hyperfine field is given, since in our tests at Eu and Gd its contact part was 3 to 8 times the whole measured field.", "The remaining notes are on the crystal's structure and ground state.", "Another structure of this formula, one from our own calculations in space group P2_1/c, lies 12 meV per atom below the crystal.", "The magnetic order is undecided, since the lowest states are too close to rank with confidence. The spins lie 7.9 Å or more apart and hardly couple, so they would be paramagnetic at all but the lowest temperatures."]}, "run_times": {"this_property": ["r²SCAN+rVV10 single point with electric field gradients (10 atoms, 128 k-points, spin-polarised): 62 s on 4 vCPUs (Intel Xeon)."]}}